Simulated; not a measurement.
{"formula": "HfGeTe4", "space_group": "Cmc2_1", "property": "second-order optical susceptibility", "method": {"name": "r²SCAN perturbation theory to third order, for the electrons at low frequency with the ions held, on the structure from r²SCAN+rVV10", "program": "The DFT code, with our own scripts for the figures over directions", "known_error": "The error of these figures isn't known, since our tests against measurement counted no such run."}, "notes": ["The response has local fields but no excitons, and keeps r²SCAN's own gap, which is about 0.6 eV on its k-mesh, though a mesh can miss the band edges.", "The values leave out spin–orbit coupling.", "The remaining notes are on the crystal's structure and ground state.", "With spin–orbit coupling a gap in r²SCAN+rVV10 is usually too narrow, so it needn't be nearer the real one than the gap without."], "caution": "Some of these results are doubtful; see the notes after them.", "values": {"powder_d_pm_per_V": null, "largest_d_with_pump_and_harmonic_polarised_alike_pm_per_V": null}, "structure": {"cell": {"a": 3.996, "b": 16.154, "c": 11.028}, "sites": [["Hf", "4a", 0, 0.1531, 0], ["Ge", "4a", 0, 0.2716, 0.1893], ["Te", "4a", 0, 0.1208, 0.7276], ["Te", "4a", 0, 0.2231, 0.4237], ["Te", "4a", 0, 0.3982, 0.6869], ["Te", "4a", 0, 0.4805, 0.4696]], "relaxed_in": "r²SCAN+rVV10", "starting_structure": "a measured one from the Crystallography Open Database"}, "ground_state": {"method": "r²SCAN+rVV10", "program": "dft", "energy_above_hull_meV_per_atom": 0, "magnetic_order": "none"}, "notes_on_the_results": {"notes": ["This run failed a check, so its figures are only in these notes, as calculated, and aren't given as values. In r²SCAN+rVV10 the least direct gap is only 0.56 eV, under our limit of 0.7 eV, below which a response of third order depends strongly on the gap, and may not be converged.", "d = χ⁽²⁾/2 in pm/V, with x, y and z along a, b and c: d₃₃ = −753, d₃₂ = −213, d₃₁ = −196, and symmetry gives the rest.", "Kurtz and Perry's root mean square over orientations, as for a powder, is 426 pm/V. With the pump and its harmonic polarised alike, d reaches 753 pm/V, along c.", "The electrons' refractive index at low frequency is 3.792 for light polarised along a, 3.139 along b and 3.953 along c. Miller's ratio, the powder's d over the cube of the mean susceptibility of 12.3, is 0.229 pm/V. The run bounds its own numerical error at 0.37 pm/V in an entry of d.", "The remaining notes are on the crystal's structure and ground state.", "In r²SCAN+rVV10, a gap as narrow as this crystal's is often half the real one, or less."]}, "run_times": {"this_property": ["r²SCAN DFPT Raman tensors and χ⁽²⁾ with their ground state (12 atoms, 24 k-points, 192-point k-mesh for the density and further k-points of its own for the field's response): 42 min on 16 vCPUs (AMD EPYC)."]}}